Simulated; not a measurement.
{"material": "amorphous SiO₂/largely crystalline HfO₂ with an oxide layer of B", "family": "dipole layers between amorphous silica and largely crystalline hafnia", "design": {"dopant": "B", "codopant": null, "share": 50}, "added_cations_1e14_per_cm2": {"B": 7.26}, "method": "Learned potentials made this structure. NEP89 quenched the two films, and PET-MAD relaxed them, and then, with every mass set to 25 u, melted the middle of the stack at 5000 K, held it at 3200 K for 4.5 ps, cooled it to 1400 K in 9 ps and then to 100 K, and relaxed it. r²SCAN at 500 eV (PAW, Γ point, dipole correction) then relaxed it for up to 12 steps, towards 0.12 eV/Å. Atoms tagged 0 stayed where the potentials put them, and those tagged 2 moved as one body. A threshold shift is the vacuum step of a blank, which is the same stack with a layer of HfO₂, less this stack's.", "check_against_measurements": "This method missed its check: for six elements, differences between mean shifts were 0.32 V off, where 0.25 was allowed and predicting no change gives 0.44. That supports a large change's direction, and not its size. The other quantities are unchecked. No measured shift was compared for B.", "limits": "There is no silicon channel, gate metal or fixed charge, and the layer was put at the interface by hand. The potentials have no explicit long-range electrostatics. PET-MAD's energies favour large dipoles more than r²SCAN's do, so it probably exaggerates differences between layers. The slab's free faces can set its gap.", "note": "This is one small glass. Its step scatters by about 0.8 V from glass to glass, so only the mean of many is a prediction. A state's shares are as the DFT code divides it among the atoms, and another division would give other shares.", "caution": "Some of these results are doubtful; see the notes after them.", "zero_of_the_shifts": "The blank only adds HfO₂ to HfO₂, which should shift nothing, yet its vacuum step lies 0.26 ± 0.05 V from that of the stack with no layer, for an unknown cause. So the zero of these shifts is unsure by about that much, and those from the blank were mostly more negative than the measured ones. This layer's mean shift is negative from the blank and positive from the stack with no layer, so the calculation doesn't show which way it moves a threshold.", "threshold_shift_of_all_cells_V": {"mean": -0.07, "standard_error": 0.08, "cells": 127, "mean_from_the_stack_with_no_layer": 0.189}, "r2SCAN": {"vacuum_step_hafnia_less_silica_eV": -1.572, "slab_gap_eV": 4.408, "highest_filled_state_shares": {"O": 0.93, "Si": 0.0, "Hf": 0.04, "B": 0.02}, "lowest_empty_state_shares": {"O": 0.39, "Si": 0.0, "Hf": 0.6, "B": 0.0}, "threshold_shift_V": -0.205, "largest_force_left_eV_per_angstrom": 0.057, "dopants": {"B": {"effective_coordination_number": 3.09, "oxygen_bond_angstrom": 1.381, "share_of_its_oxygens_on_Si": 0.29, "share_of_its_oxygens_on_Hf": 0.52}}, "Si_O_Si_bridges": 43, "oxygens_on_one_Si": 10, "O_O_bonds": 0}, "structure_from_the_learned_potentials": {"cell_angstrom": [10.5, 10.5, 29.0], "elements": "O O Si O Si Si Si O O O O Si O O O O O O O Si O Si O Si O Si Si O O Si O Si O O O O O Si O O Si O Si Si O O Si O O O O Si Si O O O Si O Si O O O O O O O O Si O Si Si O O O O O Hf O O Hf Hf Hf O O Hf O O O O O Hf O O Hf Hf Hf Hf O O O O O Hf O Hf O O O Hf O O O O O O O Hf Hf Hf Hf Hf O Hf Hf O O O O O O Hf O O Hf O O O Hf O O Hf O O O O O O O B O O B O O O B B B O B O B O B", "tags": "10101110010010010110101010010010010000111011101000000100111001110110001011212111111121122221121212111121122121122222111111212111111121111221111111111111111111111111", "positions_angstrom": [[3.636, 1.294, 10.038], [4.858, 1.587, 7.682], [5.105, 7.004, 9.575], [4.294, 5.002, 6.761], [0.046, 2.602, 11.751], [6.686, 2.696, 12.051], [10.072, 6.582, 14.274], [9.667, 4.363, 6.165], [8.791, 8.791, 8.308], [9.728, 3.364, 10.574], [9.619, 6.216, 7.828], [8.195, 3.984, 6.786], [6.36, 7.759, 10.403], [8.882, 0.385, 5.214], [7.023, 5.058, 6.43], [1.342, 1.998, 11.006], [2.601, 3.229, 5.949], [9.602, 1.423, 12.374], [7.256, 2.596, 10.548], [2.325, 1.642, 6.05], [3.135, 6.935, 17.134], [7.65, 1.052, 6.06], [1.623, 10.072, 17.235], [9.894, 7.629, 8.565], [1.424, 8.104, 11.831], [5.708, 5.776, 7.018], [1.197, 8.036, 6.289], [1.093, 5.619, 11.498], [0.794, 8.129, 7.886], [0.125, 5.529, 6.735], [4.315, 6.91, 11.051], [8.999, 10.402, 8.314], [2.305, 1.253, 7.653], [1.375, 4.614, 17.466], [0.942, 1.291, 5.307], [7.701, 0.554, 7.612], [5.988, 5.991, 8.605], [3.509, 1.893, 8.56], [5.75, 9.185, 12.481], [5.838, 6.74, 13.194], [4.085, 3.295, 12.932], [0.524, 9.231, 5.436], [5.558, 7.692, 11.866], [2.699, 1.212, 11.358], [0.521, 3.572, 12.957], [8.339, 3.732, 8.383], [1.464, 4.903, 12.909], [3.242, 3.494, 8.569], [4.696, 9.592, 7.126], [5.389, 7.23, 6.356], [7.774, 2.646, 6.007], [4.857, 0.524, 6.425], [4.173, 8.086, 7.034], [9.674, 6.969, 12.723], [3.883, 7.493, 8.527], [3.593, 0.827, 5.441], [8.592, 2.668, 9.644], [3.247, 4.831, 16.004], [0.263, 7.013, 11.514], [1.544, 5.079, 7.395], [6.196, 0.616, 5.526], [6.45, 1.22, 12.73], [5.261, 3.472, 11.835], [10.026, 7.339, 10.13], [0.556, 6.672, 5.668], [9.092, 1.064, 9.507], [3.028, 4.504, 12.957], [10.387, 0.167, 5.794], [2.803, 8.039, 6.173], [2.924, 4.26, 7.164], [6.96, 10.186, 12.95], [10.269, 0.291, 7.404], [2.542, 2.629, 21.044], [8.481, 0.948, 20.93], [6.066, 4.452, 21.962], [2.072, 0.767, 15.362], [1.792, 6.198, 22.939], [2.967, 4.472, 19.339], [0.498, 0.964, 19.71], [1.547, 6.018, 19.078], [8.74, 9.428, 15.898], [7.598, 4.291, 14.952], [4.917, 3.277, 14.333], [8.501, 7.868, 20.966], [9.477, 0.95, 22.717], [7.596, 2.656, 19.277], [7.849, 4.405, 17.163], [6.065, 0.951, 21.97], [8.263, 2.699, 23.064], [3.121, 7.95, 22.901], [6.954, 6.204, 21.344], [4.225, 6.756, 15.008], [6.538, 2.643, 15.832], [1.792, 9.695, 22.943], [4.028, 7.953, 21.033], [6.955, 2.701, 21.345], [1.575, 2.806, 19.094], [8.261, 6.194, 23.06], [9.829, 7.861, 15.206], [7.786, 0.307, 17.243], [5.068, 9.718, 20.284], [5.308, 7.632, 18.11], [9.478, 4.45, 22.704], [9.999, 2.66, 18.261], [3.413, 0.738, 16.912], [3.117, 0.948, 22.89], [0.04, 2.692, 22.001], [9.963, 6.15, 18.31], [6.955, 9.702, 21.348], [8.459, 4.417, 20.926], [7.563, 6.173, 19.291], [8.26, 9.696, 23.07], [0.039, 6.197, 22.004], [0.039, 9.696, 22.012], [6.064, 7.952, 21.971], [0.752, 4.445, 23.777], [4.032, 4.467, 21.029], [3.986, 0.966, 20.949], [1.418, 9.722, 19.222], [9.15, 4.393, 18.936], [6.223, 2.903, 17.858], [5.367, 4.64, 17.971], [9.477, 7.95, 22.713], [6.557, 6.16, 17.551], [3.119, 4.452, 22.889], [3.116, 8.134, 19.084], [7.527, 9.585, 19.449], [2.572, 9.709, 21.073], [5.058, 2.715, 20.37], [7.745, 8.081, 17.25], [9.081, 0.922, 18.922], [2.94, 0.917, 19.079], [0.751, 0.95, 23.786], [6.162, 9.716, 17.991], [2.745, 2.775, 17.23], [9.882, 9.612, 18.354], [2.522, 6.3, 21.042], [1.79, 2.697, 22.937], [0.75, 7.944, 23.784], [5.005, 6.215, 20.555], [9.116, 7.852, 19.012], [0.614, 7.868, 19.652], [5.344, 1.096, 18.004], [0.492, 4.432, 19.89], [8.283, 9.967, 12.012], [0.047, 9.949, 11.429], [4.18, 9.334, 17.208], [9.181, 5.335, 14.791], [5.438, 6.475, 14.466], [2.43, 10.168, 11.699], [7.546, 3.554, 13.135], [3.503, 6.174, 16.05], [1.09, 5.93, 14.128], [4.722, 1.141, 15.42], [3.373, 1.885, 12.649], [9.474, 0.124, 11.932], [3.899, 8.024, 17.854], [2.47, 4.095, 16.869], [10.285, 0.112, 15.72], [1.097, 0.141, 16.025], [7.433, 9.825, 14.466], [1.292, 9.435, 11.672], [6.373, 5.873, 15.345], [5.355, 2.259, 15.146]]}, "structure_after_r2SCAN": {"cell_angstrom": [10.5, 10.5, 29.0], "elements": "O O Si O Si Si Si O O O O Si O O O O O O O Si O Si O Si O Si Si O O Si O Si O O O O O Si O O Si O Si Si O O Si O O O O Si Si O O O Si O Si O O O O O O O O Si O Si Si O O O O O Hf O O Hf Hf Hf O O Hf O O O O O Hf O O Hf Hf Hf Hf O O O O O Hf O Hf O O O Hf O O O O O O O Hf Hf Hf Hf Hf O Hf Hf O O O O O O Hf O O Hf O O O Hf O O Hf O O O O O O O B O O B O O O B B B O B O B O B", "tags": "10101110010010010110101010010010010000111011101000000100111001110110001011212111111121122221121212111121122121122222111111212111111121111221111111111111111111111111", "positions_angstrom": [[3.608, 1.265, 10.026], [4.858, 1.587, 7.682], [5.099, 7.004, 9.551], [4.294, 5.002, 6.761], [-0.002, 2.571, 11.726], [6.597, 2.702, 11.925], [10.01, 6.547, 14.244], [9.667, 4.363, 6.165], [8.791, 8.791, 8.308], [9.649, 3.36, 10.596], [9.619, 6.216, 7.828], [8.195, 3.984, 6.786], [6.324, 7.819, 10.344], [8.882, 0.385, 5.214], [7.023, 5.058, 6.43], [1.273, 1.97, 10.936], [2.601, 3.229, 5.949], [9.567, 1.388, 12.352], [7.181, 2.538, 10.44], [2.325, 1.642, 6.05], [2.959, 6.889, 16.871], [7.65, 1.052, 6.06], [1.47, 10.066, 16.944], [9.894, 7.629, 8.565], [1.376, 8.077, 11.844], [5.708, 5.776, 7.018], [1.197, 8.036, 6.289], [1.002, 5.592, 11.46], [0.794, 8.129, 7.886], [0.125, 5.529, 6.735], [4.301, 6.899, 11.012], [8.999, 10.402, 8.314], [2.305, 1.253, 7.653], [1.222, 4.539, 17.21], [0.942, 1.291, 5.307], [7.701, 0.554, 7.612], [5.988, 5.991, 8.605], [3.509, 1.893, 8.56], [5.629, 9.244, 12.382], [5.85, 6.797, 13.099], [4.014, 3.31, 12.804], [0.524, 9.231, 5.436], [5.515, 7.738, 11.793], [2.629, 1.193, 11.314], [0.497, 3.527, 12.932], [8.339, 3.732, 8.383], [1.401, 4.88, 12.86], [3.242, 3.494, 8.569], [4.696, 9.592, 7.126], [5.389, 7.23, 6.356], [7.774, 2.646, 6.007], [4.857, 0.524, 6.425], [4.173, 8.086, 7.034], [9.608, 6.959, 12.704], [3.883, 7.493, 8.527], [3.593, 0.827, 5.441], [8.566, 2.651, 9.621], [3.116, 4.774, 15.771], [0.206, 7.0, 11.508], [1.544, 5.079, 7.395], [6.196, 0.616, 5.526], [6.36, 1.255, 12.664], [5.17, 3.468, 11.686], [9.989, 7.348, 10.126], [0.556, 6.672, 5.668], [9.103, 1.062, 9.504], [2.973, 4.527, 12.853], [10.387, 0.167, 5.794], [2.803, 8.039, 6.173], [2.924, 4.26, 7.164], [6.864, 10.215, 12.845], [10.269, 0.291, 7.404], [2.392, 2.56, 20.779], [8.317, 0.873, 20.677], [5.904, 4.384, 21.698], [1.957, 0.734, 15.056], [1.629, 6.13, 22.674], [2.81, 4.409, 19.069], [0.335, 0.863, 19.465], [1.38, 5.95, 18.813], [8.666, 9.409, 15.756], [7.517, 4.246, 14.805], [4.874, 3.29, 14.189], [8.341, 7.814, 20.707], [9.314, 0.881, 22.452], [7.459, 2.571, 19.038], [7.698, 4.342, 16.983], [5.902, 0.883, 21.705], [8.1, 2.631, 22.799], [2.959, 7.882, 22.636], [6.792, 6.136, 21.079], [4.122, 6.698, 14.797], [6.478, 2.555, 15.637], [1.629, 9.627, 22.678], [3.863, 7.886, 20.769], [6.792, 2.632, 21.08], [1.421, 2.734, 18.834], [8.098, 6.126, 22.795], [9.803, 7.822, 15.189], [7.644, 0.277, 17.033], [4.918, 9.648, 20.008], [5.132, 7.566, 17.851], [9.316, 4.382, 22.439], [9.865, 2.586, 18.022], [3.277, 0.687, 16.63], [2.955, 0.879, 22.625], [-0.122, 2.623, 21.736], [9.813, 6.076, 18.068], [6.792, 9.633, 21.083], [8.29, 4.349, 20.668], [7.42, 6.126, 19.057], [8.098, 9.627, 22.805], [-0.123, 6.129, 21.739], [-0.124, 9.627, 21.747], [5.902, 7.883, 21.706], [0.589, 4.376, 23.512], [3.872, 4.402, 20.761], [3.822, 0.893, 20.681], [1.272, 9.654, 18.923], [9.007, 4.32, 18.696], [6.071, 2.821, 17.645], [5.219, 4.562, 17.759], [9.314, 7.882, 22.448], [6.383, 6.094, 17.347], [2.957, 4.383, 22.624], [2.958, 8.097, 18.811], [7.386, 9.526, 19.194], [2.416, 9.644, 20.807], [4.91, 2.648, 20.082], [7.575, 8.023, 17.025], [8.926, 0.854, 18.677], [2.786, 0.853, 18.809], [0.589, 0.882, 23.521], [6.008, 9.638, 17.739], [2.608, 2.711, 16.972], [9.724, 9.536, 18.021], [2.364, 6.237, 20.774], [1.628, 2.628, 22.672], [0.588, 7.876, 23.519], [4.848, 6.149, 20.284], [8.959, 7.786, 18.751], [0.45, 7.817, 19.389], [5.192, 1.014, 17.762], [0.345, 4.359, 19.644], [8.174, 10.007, 11.895], [-0.038, 9.88, 11.43], [4.021, 9.273, 16.928], [9.095, 5.309, 14.733], [5.363, 6.449, 14.312], [2.352, 10.156, 11.668], [7.474, 3.589, 12.963], [3.357, 6.119, 15.806], [1.026, 5.896, 14.087], [4.623, 1.11, 15.182], [3.29, 1.899, 12.589], [9.401, 0.108, 11.879], [3.73, 7.974, 17.583], [2.327, 4.032, 16.619], [10.149, 0.144, 15.438], [0.963, 0.144, 15.724], [7.338, 9.798, 14.34], [1.226, 9.407, 11.669], [6.262, 5.804, 15.183], [5.296, 2.214, 14.94]]}, "notes_on_the_results": {"known_limit": "The melt's height was fixed by an assumed volume for each oxide, mostly near its crystal's, so the added thickness largely repeats that input, and says little about which volumes suit a glass. Also, the blank's own HfO₂ opens about two Si–O–Si bridges a cell, and leaves about four more oxygens on one Si, so a gain in bridges against the blank needn't mean that a layer makes any. "}, "run_times": ["melt and quench of 2 cells with the learned potential PET-MAD, 64 runs (164 atoms): 2,351 to 4,803 s each on 4 vCPUs (AMD EPYC, Intel Xeon).", "r²SCAN relaxation, 128 runs (164 atoms): 96 to 655 s each on 16 vCPUs (AMD EPYC, Intel Xeon).", "HSE06 single point, 4 runs (164 atoms): 414 to 902 s each on 16 vCPUs (AMD EPYC, Intel Xeon)."]}